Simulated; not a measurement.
{"formula": "SrCuZn2Al", "space_group": "Imm2", "property": "Bader charges", "method": {"name": "r²SCAN, with Bader's analysis of the density", "program": "our DFT code", "known_error": "In our tests on over 100 crystals, our DFT code's and VASP's mean charges of an element differed by 0.01 e in the median, and by about 0.3 e at most, in perchlorates, where our DFT code's match a calculation with all the electrons."}, "notes": ["Sites are numbered by element in the order of the structure's list, and are given only where an element's atoms differ by 0.05 e or more.", "A Bader charge is not an oxidation state: in a salt it's usually smaller, and in an alloy it also counts how the atoms share the space.", "Our own script averages the atoms' charges, and gives any maximum of the density on a bond between two like atoms of a non-metal or metalloid to those atoms.", "Electrons between the atoms, as in an electride, count as an atom's unless the density has a maximum there."], "values": {"mean_charges_e": {"Sr": 1.36, "Cu": -1.11, "Zn": -0.5, "Al": 0.75}, "charges_of_unlike_sites_e": {"Zn1": -0.78, "Zn2": -0.22}, "mean_basin_volumes_Å3": {"Sr": 18.8, "Cu": 22.4, "Zn": 20.7, "Al": 15.4}}, "structure": {"cell": {"a": 4.246, "b": 4.282, "c": 10.776}, "sites": [["Sr", "2a", 0, 0, 0], ["Cu", "2a", 0, 0, 0.3763], ["Zn", "2a", 0, 0, 0.6146], ["Zn", "2b", 0, 0.5, 0.2544], ["Al", "2b", 0, 0.5, 0.7551]], "relaxed_in": "r²SCAN", "starting_structure": "a calculated one from the Alexandria database"}, "ground_state": {"method": "r²SCAN", "program": "our DFT code", "energy_above_hull_meV_per_atom": 71, "magnetic_order": "none"}, "run_times": {"this_property": ["Our DFT code, r²SCAN single point with Bader charges (5 atoms, 864 k-points): 26 s on 4 vCPUs (AMD EPYC)."]}}